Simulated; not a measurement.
{"formula": "Pd3Te2", "space_group": "P2_1/m", "property": "relaxed structure and formation energy", "method": {"name": "r²SCAN", "program": "our DFT code", "known_error": "On compounds other than oxides and halides in our tests, it missed measured formation enthalpies by 0.06 eV per atom and volumes by 1.6% on average. Its competing phases and elements may have used any of our builds. Put on one zero, their energies agreed within 0.13 meV per atom in nine of ten, but about one magnetic run in fifty ended in another state."}, "notes": ["A learned potential took the relaxation's first steps, and DFT finished it. No distortion of lower symmetry was looked for, except any that an order of spins or orbitals brings, so the crystal may be unstable against one.", "The values with spin–orbit coupling rest on a further run, with no atom moved. All the others leave it out. In our tests on six compounds, our DFT code and VASP differed by 0.01 eV per atom on average in the coupling's effect on the formation energy.", "The hull is built from a list of measured and predicted phases of these elements, in the same method. Most of those were relaxed by a learned potential and then loosely by DFT, which in a few left the potential's cell as it was.", "In our tests the cohesive energies of 22 transition metals missed by 0.4 eV per atom on average, and a compound carries its elements' errors in proportion.", "The states at the Fermi level are averaged over about 0.1 eV.", "A label such as Pd1 counts that element's sites, in the structure's order.", "The formation energy is relative to fcc Pd (ferromagnetic in r²SCAN, unlike the real metal; the moments lower that metal by about 10 meV per Pd atom) and trigonal Te."], "structure": {"cell": {"a": 6.523, "b": 4.056, "c": 8.129, "beta": 92.06}, "sites": [["Pd", "2e", 0.0172, 0.25, 0.1189], ["Pd", "2e", 0.6984, 0.25, 0.3554], ["Pd", "2e", 0.9788, 0.25, 0.6369], ["Te", "2e", 0.2756, 0.25, 0.8757], ["Te", "2e", 0.2872, 0.25, 0.3956]], "relaxed_in": "r²SCAN", "before_relaxation": {"source": "a calculated one from the Alexandria database", "space_group": "P2_1/m", "cell": {"a": 6.521, "b": 4.086, "c": 8.151, "beta": 93.66}, "sites": [["Pd", "2e", 0.0198, 0.25, 0.1191], ["Pd", "2e", 0.6962, 0.25, 0.3464], ["Pd", "2e", 0.9789, 0.25, 0.6368], ["Te", "2e", 0.2834, 0.25, 0.8832], ["Te", "2e", 0.2887, 0.25, 0.4005]]}}, "values": {"formation_energy_eV_per_atom": -0.314, "energy_above_hull_meV_per_atom": 85, "cohesive_energy_eV_per_atom": 3.68, "band_gap_eV": 0.0, "states_at_fermi_level_per_eV_per_atom": 0.51, "unenhanced_sommerfeld_coefficient_mJ_per_K2_per_mol_of_atoms": 1.19, "density_g_per_cm3": 8.88, "volume_Å3_per_atom": 21.49, "magnetic_order": "none", "formation_energy_with_spin_orbit_eV_per_atom": -0.303, "band_gap_with_spin_orbit_eV": 0.0, "states_at_fermi_level_with_spin_orbit_per_eV_per_atom": 0.53, "dimensions_of_bonding": 3, "is_polar": false, "nearest_neighbours_Å": {"Pd–Te": 2.64}, "neighbours": {"Pd1": "4 Te (1 at 2.64, 2 at 2.79 and 1 at 2.81 Å) and 5 Pd (2 at 2.81, 2 at 2.84 and 1 at 2.88 Å) [PdTe₄ tetrahedron, angles 93 to 118°]", "Pd2": "5 Te (1 at 2.71, 2 at 2.77 and 2 at 2.86 Å) and 4 Pd (2 at 2.88 and 2 at 2.92 Å)", "Pd3": "4 Te (2 at 2.68, 1 at 2.69 and 1 at 2.86 Å) and 7 Pd at 2.84 to 3.03 Å [PdTe₄ tetrahedron, angles 89 to 121°]", "Te1": "6 Pd at 2.64 to 2.79 Å", "Te2": "7 Pd at 2.68 to 2.86 Å"}, "lowest_mixture_of_other_formulas": [{"formula": "Pd9Te4", "space_group": "P2_1/c", "share_of_atoms": 0.52, "formation_energy_eV_per_atom": -0.316, "structure_is_from": "the Materials Project"}, {"formula": "PdTe", "space_group": "P6_3/mmc", "share_of_atoms": 0.48, "formation_energy_eV_per_atom": -0.351, "structure_is_from": "the Materials Project"}], "energy_above_that_mixture_meV_per_atom": 19}, "measured": ["Measured on Pd3Te2 (Rh3Te2 type, Cmcm): density 9.87 g/cm³ (X-ray density, X-ray diffraction)."], "notes_on_the_results": {"notes": ["Through its 4 Te, Pd1 shares edges with 5 Pd, and corners with 11 Pd (Pd–Te–Pd 93 to 127°). Through its 5 Te, Pd2 shares edges with 8 Pd, and corners with 12 Pd (Pd–Te–Pd 120 to 144°). Through its 4 Te, Pd3 shares edges with 7 Pd, and corners with 9 Pd (Pd–Te–Pd 94 to 144°).", "The crystal lies 85 meV per atom above another structure of this formula, one from OQMD in space group R32. That structure has a formation energy of −0.398 eV per atom and 21.6 Å³ per atom, and is listed with 5 atoms in its primitive cell. On its own mesh of k-points, that structure's gap is zero in r²SCAN.", "Another structure of this formula, one from the Materials Project in space group Cmcm, lies 21 meV per atom below the crystal.", "The relaxed crystal is itself among the listed phases, one built by analogy.", "No lower state came from starting with parallel spins."]}, "run_times": {"relaxation_and_ground_state": ["The learned potential PET-MAD, first guess at the structure, which DFT may not use (10 atoms): 9 s on 4 vCPUs (AMD EPYC).", "Our DFT code, r²SCAN single point, 2 runs (10 atoms): 16 s (144 k-points, light settings) and 24 s (48 k-points, spin-polarised) on 4 vCPUs (Intel Xeon).", "Our DFT code, r²SCAN single point, 3 runs (10 atoms): from 8 s (420 k-points) to 12 s (144 k-points, spin-polarised, light settings) on 16 vCPUs, summing to 30 s.", "Our DFT code, r²SCAN relaxation (10 atoms, 192 k-points, 6 steps): 17 s on 16 vCPUs (Intel Xeon).", "Our DFT code, r²SCAN single point with band energies (10 atoms, 200 k-points, bands at 306 k-points): 17 s on 16 vCPUs (Intel Xeon).", "Our DFT code, r²SCAN single point with density of states (10 atoms, 105 k-points, 840-point k-mesh for the density of states): 15 s on 16 vCPUs (Intel Xeon).", "Our DFT code, r²SCAN+SOC single point with density of states (10 atoms, 105 k-points, 840-point k-mesh for the density of states): 71 s on 16 vCPUs (Intel Xeon).", "Together these used 43 vCPU-minutes."]}}